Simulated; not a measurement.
{"formula": "C10H17NO3S", "space_group": "P-1", "property": "Bader charges", "method": {"name": "r²SCAN+rVV10, with Bader's analysis of the density", "program": "our DFT code", "known_error": "In our tests on over 100 crystals, our DFT code's and VASP's mean charges of an element differed by 0.01 e in the median, and by about 0.3 e at most, in perchlorates, where our DFT code's match a calculation with all the electrons."}, "notes": ["Sites are numbered by element in the order of the structure's list, and are given only where an element's atoms differ by 0.05 e or more.", "A Bader charge is not an oxidation state: in a salt it's usually smaller, and in an alloy it also counts how the atoms share the space.", "Our own script averages the atoms' charges, and gives any maximum of the density on a bond between two like atoms of a non-metal or metalloid to those atoms.", "The remaining notes are on the crystal's structure and ground state.", "In a crystal of molecules, the gap in r²SCAN+rVV10 was typically 35 to 45% narrower than by G₀W₀ in our tests."], "structure": {"cell": {"a": 5.447, "b": 7.122, "c": 13.845, "alpha": 92.73, "beta": 93.61, "gamma": 93.65}, "sites": [["C", "2i", -0.0209, 0.2645, 0.0912], ["C", "2i", 0.0297, 0.2735, 0.2003], ["C", "2i", 0.2004, 0.6737, 0.7505], ["C", "2i", 0.2503, 0.1482, 0.5995], ["C", "2i", 0.2834, 0.7016, 0.3353], ["C", "2i", 0.3243, 0.2192, 0.4273], ["C", "2i", 0.3229, 0.1488, 0.6973], ["C", "2i", 0.36, 0.7014, 0.4331], ["C", "2i", 0.4063, 0.2234, 0.5326], ["C", "2i", 0.4423, 0.7765, 0.2702], ["H", "2i", 0.1025, 0.6076, 0.9319], ["H", "2i", 0.0895, 0.1375, 0.2231], ["H", "2i", 0.1482, 0.8556, 0.9328], ["H", "2i", 0.0675, 0.0895, 0.5744], ["H", "2i", 0.1002, 0.6457, 0.3098], ["H", "2i", 0.17, 0.6677, 0.6717], ["H", "2i", 0.1828, 0.3779, 0.2203], ["H", "2i", 0.1291, 0.2449, 0.4174], ["H", "2i", 0.1681, 0.2366, 0.9666], ["H", "2i", 0.1981, 0.0943, 0.7487], ["H", "2i", 0.2553, 0.5363, 0.7724], ["H", "2i", 0.2359, 0.6415, 0.4836], ["H", "2i", 0.3033, 0.133, 0.0609], ["H", "2i", 0.3546, 0.777, 0.7703], ["H", "2i", 0.3234, 0.3692, 0.0554], ["H", "2i", 0.3482, 0.0814, 0.3921], ["H", "2i", 0.4289, 0.3244, 0.3892], ["O", "2i", 0.0813, 0.7662, 0.1386], ["O", "2i", 0.4479, 0.6029, 0.1007], ["O", "2i", 0.4668, 0.9438, 0.1085], ["N", "2i", 0.2098, 0.2484, 0.0401], ["S", "2i", 0.3508, 0.7718, 0.1448]], "relaxed_in": "r²SCAN+rVV10", "starting_structure": "a measured one from the Crystallography Open Database"}, "values": {"mean_charges_e": {"C": -0.01, "H": 0.12, "O": -1.41, "N": -1.16, "S": 3.39}, "charges_of_unlike_sites_e": {"C1": 0.3, "C2": 0.03, "C3": -0.03, "C4": -0.04, "C5": -0.03, "C6": -0.02, "C7": -0.02, "C8": -0.04, "C9": -0.01, "C10": -0.2, "H1": 0.05, "H2": 0.01, "H3": 0.06, "H4": 0.04, "H5": 0.09, "H6": -0.01, "H7": 0.01, "H8": 0.01, "H9": 0.5, "H10": 0.1, "H11": 0.04, "H12": 0.04, "H13": 0.51, "H14": 0.03, "H15": 0.51, "H16": 0.05, "H17": 0.03}, "mean_basin_volumes_Å3": {"C": 10.0, "H": 5.7, "O": 17.0, "N": 12.8, "S": 5.0}}, "ground_state": {"method": "r²SCAN+rVV10", "program": "our DFT code", "energy_above_hull_meV_per_atom": 110, "magnetic_order": "none"}, "notes_on_the_results": {"notes": ["The remaining notes are on the crystal's structure and ground state.", "Its volume ends 7% smaller than in the measured structure from which it began. The calculation leaves out thermal and zero-point expansion."]}, "run_times": {"this_property": ["Our DFT code, r²SCAN+rVV10 single point with Bader charges (64 atoms, 80 k-points): 40 s on 16 vCPUs (AMD EPYC)."]}}